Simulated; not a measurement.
{"formula": "Sc2IrAu", "space_group": "P4/mmm", "property": "Bader charges", "method": {"name": "r²SCAN, with Bader's analysis of the density", "program": "our DFT code", "known_error": "In our tests on over 100 crystals, our DFT code's and VASP's mean charges of an element differed by 0.01 e in the median, and by about 0.3 e at most, in perchlorates, where our DFT code's match a calculation with all the electrons."}, "notes": ["A Bader charge is not an oxidation state: in a salt it's usually smaller, and in an alloy it also counts how the atoms share the space.", "Our own script averages the atoms' charges, and gives any maximum of the density on a bond between two like atoms of a non-metal or metalloid to those atoms.", "Electrons between the atoms, as in an electride, count as an atom's unless the density has a maximum there.", "The values leave out spin–orbit coupling."], "caution": "The crystal's structure or ground state is in some doubt; see the notes after the results.", "structure": {"cell": {"a": 4.721, "c": 3.213}, "sites": [["Sc", "2e", 0, 0.5, 0.5], ["Ir", "1a", 0, 0, 0], ["Au", "1c", 0.5, 0.5, 0]], "relaxed_in": "r²SCAN", "starting_structure": "a calculated one from the Alexandria database"}, "values": {"mean_charges_e": {"Sc": 1.65, "Ir": -1.81, "Au": -1.49}, "mean_basin_volumes_Å3": {"Sc": 10.2, "Ir": 26.4, "Au": 24.9}}, "ground_state": {"method": "r²SCAN", "program": "our DFT code", "energy_above_hull_meV_per_atom": 54, "magnetic_order": "none"}, "notes_on_the_results": {"notes": ["The remaining notes are on the crystal's structure and ground state.", "Another structure of this formula, one from Alexandria in space group P4/mmm too but with its atoms arranged differently, lies 39 meV per atom below the crystal."]}, "run_times": {"this_property": ["Our DFT code, r²SCAN single point with Bader charges (4 atoms, 2,744 k-points): 16 s on 4 vCPUs (Intel Xeon)."]}}